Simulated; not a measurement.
{"formula": "SrMgAg4", "space_group": "F-43m", "property": "plasma frequency and Fermi velocity", "method": {"name": "r²SCAN", "program": "The DFT code and BoltzTraP2 26.3.1", "known_error": "In our tests on 28 metals, its plasma frequencies missed the measured ones by 13% in the median and were mostly too high, most of all in the magnets Fe and FeSn, at 1.7 and 2.6 times the measured."}, "notes": ["BoltzTraP2 interpolated the bands from 364 irreducible k-points. The sums over the Fermi surface are at 300 K, without spin–orbit coupling. The plasma frequency is Drude's, unscreened. All electrons are taken to have one mean free path λ, which isn't calculated. Correlations that make electrons heavier are left out."], "structure": {"cell": {"a": 8.029}, "sites": [["Sr", "4a", 0, 0, 0], ["Mg", "4c", 0.25, 0.25, 0.25], ["Ag", "16e", 0.6242, 0.6242, 0.6242]], "relaxed_in": "r²SCAN", "starting_structure": "a calculated one from the Alexandria database"}, "values": {"plasma_frequency_eV": 5.2, "rms_fermi_velocity_1e5_m_per_s": 6.26, "resistivity_times_mean_free_path_1e-16_ohm_m2": 13.0}, "ground_state": {"method": "r²SCAN", "program": "dft", "energy_above_hull_meV_per_atom": 56, "magnetic_order": "none"}, "notes_on_the_results": {"notes": ["On their own k-mesh, these sums have 0.57 states per eV and atom at the Fermi level."]}, "run_times": {"this_property": ["r²SCAN single point with band energies, 3 runs (6 atoms, 7×7×7 k-mesh): from 8 s (bands at 29 k-points) to 20 s (bands at 145 k-points) on 4 vCPUs (AMD EPYC), summing to 42 s.", "r²SCAN single point with band energies, 4 runs (6 atoms, 7×7×7 k-mesh): from 10 s (bands at 364 k-points) to 28 s (bands at 320 k-points) on 16 vCPUs (AMD EPYC), summing to 69 s.", "BoltzTraP2, band interpolation and Boltzmann transport, 4 runs (6 atoms, 5 bands): from 9 s (145 irreducible k-points) to 13 s (72 irreducible k-points) on 4 vCPUs (AMD EPYC), summing to 45 s.", "Together these used 24 vCPU-minutes."]}}